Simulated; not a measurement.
{"formula": "ZnMn5Cl12", "space_group": "C2/m", "property": "a calculation that gave no result", "of": {"calculation": "magnetocrystalline anisotropy", "settings": {"functional": "r2SCAN", "self-consistent": false}}, "method": {"name": "magnetocrystalline anisotropy, for the crystal as relaxed in r²SCAN+U+rVV10 (U = 1.7 eV on Mn)", "program": "dft"}, "notes": ["The remaining notes are on the crystal's structure and ground state.", "In our tests on five chlorides and bromides, the gap in r²SCAN with a U was up to 1.5 eV too narrow.", "r²SCAN+U+rVV10 can choose the wrong magnetic order, or give one to a crystal that really has none."], "caution": "The crystal's structure or ground state is in some doubt; see the notes after the results.", "structure": {"cell": {"a": 6.347, "b": 10.994, "c": 11.812, "beta": 79.68}, "sites": [["Zn", "2a", 0, 0, 0], ["Mn", "2d", 0, 0.5, 0.5], ["Mn", "4g", 0, 0.3333, 0], ["Mn", "4h", 0, 0.1667, 0.5], ["Cl", "4i", 0.2072, 0, 0.3793], ["Cl", "4i", 0.3635, 0, 0.8821], ["Cl", "8j", 0.1228, 0.1621, 0.1179], ["Cl", "8j", 0.2068, 0.3332, 0.3792]], "relaxed_in": "r²SCAN+U+rVV10 (U = 1.7 eV on Mn)", "starting_structure": "a guess, made by putting other elements into another crystal's structure, and relaxing or resizing it with learned potentials"}, "ground_state": {"method": "r²SCAN+U+rVV10", "program": "dft", "energy_above_hull_meV_per_atom": 5, "magnetic_order": "ferrimagnetic", "kind_of_order_is_decided_in_this_method": false}, "notes_on_the_results": {"notes": ["The anisotropy is not settled, since the spins' response to spin–orbit coupling comes out unstable. An unstable response may be the method's fault, or the calculated collinear order may be no minimum.", "The remaining notes are on the crystal's structure and ground state.", "The magnetic order is undecided, since the lowest states are too close to rank with confidence.", "The gap depends on the order: in r²SCAN+U+rVV10 and on the same k-points, another state, with opposed spins and no net moment, has a gap that is 0.40 eV wider."]}, "run_times": {"this_calculation": ["r²SCAN single point with force-theorem magnetic anisotropy, stopped by an error, 3 runs (18 atoms, 30 k-points, spin-polarised): 61 s to 2.7 min each on 16 vCPUs (Intel Xeon), summing to 5.0 min."]}}